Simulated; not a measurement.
{"formula": "KSrInAs2", "space_group": "C2/m", "property": "electric field gradients and quadrupole couplings", "method": {"name": "r²SCAN+rVV10", "program": "dft", "known_error": "In our tests on 74 crystals, 83 quadrupole couplings of various elements lay typically 10% from the measured ones, and within 25% four times in five, though small ones can be far off."}, "notes": ["The gradients are for atoms at rest. Vzz is the tensor's principal value of largest size. A coupling is the size of eQVzz/h, for the isotope's tabulated quadrupole moment Q (Stone, IAEA, INDC(NDS)-0833, 2021). A site's number counts its element's sites in the structure's order.", "Spin–orbit coupling is left out, which can move the gradients at and beside In. In our tests it moved some heavy elements' by next to nothing, and Bi's in Bi₂Se₃ by over half."], "caution": "The crystal's structure or ground state is in some doubt; see the notes after the results.", "values": {"sites": {"K": {"Vzz_1e21_V_per_m2": -2.29, "asymmetry": 0.77, "isotope": "39K", "quadrupole_coupling_size_MHz": 3.33, "highest_NQR_line_MHz": 1.83}, "Sr": {"Vzz_1e21_V_per_m2": 6.84, "asymmetry": 0.04, "isotope": "87Sr", "quadrupole_coupling_size_MHz": 50.5, "highest_NQR_line_MHz": 8.41}, "In": {"Vzz_1e21_V_per_m2": -6.15, "asymmetry": 0.03, "isotope": "115In", "quadrupole_coupling_size_MHz": 115, "highest_NQR_line_MHz": 19.1}, "As1": {"Vzz_1e21_V_per_m2": -15.7, "asymmetry": 0.76, "Vzz_axis": "at 88° to its shortest bond (to In)", "isotope": "75As", "quadrupole_coupling_size_MHz": 118, "highest_NQR_line_MHz": 64.6}, "As2": {"Vzz_1e21_V_per_m2": -22.6, "asymmetry": 0.16, "Vzz_axis": "along b", "isotope": "75As", "quadrupole_coupling_size_MHz": 170, "highest_NQR_line_MHz": 85.4}}}, "structure": {"cell": {"a": 16.532, "b": 4.446, "c": 9.748, "beta": 118.47}, "sites": [["K", "4i", 0.1044, 0, 0.4371], ["Sr", "4i", 0.2341, 0, 0.1603], ["In", "4i", 0.4446, 0, 0.1076], ["As", "4i", 0.1181, 0, 0.8011], ["As", "4i", 0.3754, 0, 0.7901]], "relaxed_in": "r²SCAN+rVV10", "starting_structure": "a calculated one from the Alexandria database"}, "ground_state": {"method": "r²SCAN+rVV10", "program": "dft", "energy_above_hull_meV_per_atom": 47, "magnetic_order": "none"}, "notes_on_the_results": {"notes": ["By Löwdin's projections, As1's p orbital along the axis of Vzz holds 1.53 electrons, and the two across it 1.26 each on average; As2's p orbital along the axis of Vzz holds 1.58 electrons, and the two across it 1.24 each on average. These counts move charge from anions to cations, so they compare only between sites with like neighbours, and to about 0.03 electron. In our tests such counts followed large changes of a gradient, but not always those of about 10%.", "The remaining notes are on the crystal's structure and ground state.", "In r²SCAN+rVV10, a gap as narrow as this crystal's is often half the real one, or less."]}, "run_times": {"this_property": ["r²SCAN+rVV10 single point with electric field gradients (10 atoms, 120 k-points): 22 s on 4 vCPUs (Intel Xeon).", "r²SCAN+rVV10 single point (10 atoms, 120 k-points): 32 s on 4 vCPUs (Intel Xeon).", "Together these used 3.6 vCPU-minutes."]}}